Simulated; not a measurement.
{"formula": "EuNpO4", "space_group": "C2/c", "property": "relaxed structure and formation energy", "method": {"name": "r²SCAN+U (U = 1 eV on Np)", "program": "dft", "known_error": "On 18 oxides and halides of Np and Pu in our tests, each left out of the fit of its elements' energies, it missed measured formation enthalpies by 0.04 eV per atom on average, but, partly against estimated enthalpies, it put some halides 0.05 to 0.27 too low."}, "notes": ["The values with spin–orbit coupling rest on a further run, with no atom moved and the spins started along c. All the others leave it out.", "The hull is built from a list of measured and predicted phases of these elements, in the same method. Most of those were relaxed by a learned potential and then loosely by DFT, which in a few left the potential's cell as it was.", "The energies of the metals with a U, and of O₂, F₂ and Cl₂, each have a shift that is fitted to measured formation enthalpies.", "A label such as O1 counts that element's sites, in the structure's order.", "The formation energy is relative to distorted bcc Eu (antiferromagnetic in r²SCAN), Np's fitted energy and O₂'s fitted energy.", "r²SCAN puts Eu's filled 4f levels too high, which narrows the gap of a compound of divalent Eu or closes it, and its volume can be 5% too small. It also binds trivalent Eu too weakly, by about 0.6 eV for each Eu atom beyond its usual error, in our test against measurement.", "The moments on neptunium are the spins alone, without the orbital moment, which opposes the spin and is usually as large or larger. The real moments on neptunium, and their order, may be quite different, or they may vanish.", "Neptunium has no stable isotope, so this crystal is radioactive.", "The formation energy isn't corrected for spin–orbit coupling.", "Beside the open 4f shell of trivalent Ce, Eu or Yb, the gap in r²SCAN+U usually opens at the 4f levels, and was 4 to 8 times too narrow in our tests on five oxides.", "With spin–orbit coupling a gap in r²SCAN+U is usually too narrow, so it needn't be nearer the real one than the gap without.", "r²SCAN+U can choose the wrong magnetic order, or give one to a crystal that really has none."], "caution": "Some of these results are doubtful; see the notes after them.", "values": {"formation_energy_eV_per_atom": -3.363, "energy_above_hull_meV_per_atom": 0, "band_gap_eV": 0.39, "gap_is_direct": false, "least_direct_gap_eV": 0.44, "density_g_per_cm3": 9.35, "volume_Å3_per_atom": 13.41, "magnetic_order": "ferromagnetic", "kind_of_order_is_decided_in_this_method": true, "net_moment_μB_per_formula_unit": 8.0, "band_gap_with_spin_orbit_eV": 0.28, "dimensions_of_bonding": 3, "is_polar": false, "nearest_neighbours_Å": {"Np–O": 2.0, "Eu–O": 2.36}, "neighbours": {"Eu": "8 O at 2.36 to 2.45 Å [distorted EuO₈ cube]", "Np": "8 O (2 at 2.00, 4 at 2.27 to 2.35 and 2 at 2.74 Å, the nearest two 180° apart)", "O1": "2 Np at 2.00 and 2.74 Å and 2 Eu at 2.42 and 2.45 Å", "O2": "2 Np at 2.27 and 2.35 Å and 2 Eu at 2.36 and 2.37 Å"}, "shortest_distances_of_other_pairs_Å": {"Eu–Np": 3.7, "Eu–Eu": 3.73, "Np–Np": 3.85}, "lowest_mixture_of_other_formulas": [{"formula": "Eu6NpO12", "space_group": "R-3", "share_of_atoms": 0.487, "formation_energy_eV_per_atom": -3.278, "structure_is_by_analogy": true}, {"formula": "Np2O5", "space_group": "C2/c", "share_of_atoms": 0.359, "formation_energy_eV_per_atom": -3.232, "structure_is_from": "the Materials Project"}, {"formula": "EuNp3O8", "space_group": "Cmmm", "share_of_atoms": 0.154, "formation_energy_eV_per_atom": -3.505, "structure_is_by_analogy": true}], "energy_above_that_mixture_meV_per_atom": -67}, "structure": {"cell": {"a": 11.778, "b": 5.428, "c": 5.466, "beta": 112.93}, "sites": [["Eu", "4e", 0, 0.234, 0.25], ["Np", "4c", 0.25, 0.25, 0], ["O", "8f", 0.1262, 0.4644, 0.0633], ["O", "8f", 0.1332, 0.0285, 0.6367]], "relaxed_in": "r²SCAN+U (U = 1 eV on Np)", "before_relaxation": {"source": "a guess, made by putting other elements into another crystal's structure, and relaxing or resizing it with learned potentials", "space_group": "C2/c", "cell": {"a": 11.625, "b": 5.481, "c": 5.609, "beta": 111.66}, "sites": [["Eu", "4e", 0, 0.2248, 0.25], ["Np", "4c", 0.25, 0.25, 0], ["O", "8f", 0.1185, 0.4487, 0.0247], ["O", "8f", 0.1407, 0.035, 0.6409]]}}, "notes_on_the_results": {"notes": ["DFT reaches this structure both by itself and after a learned potential has taken the relaxation's first steps. No distortion of lower symmetry was looked for, except any that an order of spins or orbitals brings, so the crystal may be unstable against one.", "Through its 8 O, Eu shares edges with 4 Eu and 8 Np. Through its 8 O, Np shares edges with 8 Eu and 4 Np.", "Another structure of this formula, one built by analogy with a form of SrPuO₄, in space group R-3m, lies 2 meV per atom above the crystal, which counts as a tie, and its volume is about 2% smaller.", "Its Eu has a moment of about 6 μB, which marks it as trivalent, or nearly so. The real trivalent ion has no moment in its ground state, since its orbital moment, which is left out here, cancels its spin. r²SCAN+U also puts its one empty majority-spin 4f level at or just above the Fermi level, which closes any real gap or makes it far too narrow.", "Occupations of the f shells' natural orbitals, out of 1 for each spin, with U = 1 eV on Np: Np, majority 0.99, 0.98, 0.43, 0.21, 0.17, 0.10, 0.09 and minority 0.28, 0.14, 0.12, 0.08, 0.07, 0.03, 0.02. These 5f orbitals are found without spin–orbit coupling, which would mix them, so the real states are combinations of them.", "The electrons with a U may settle in several states, and this is the lowest that a search found in this cell.", "The band gap is indirect, from a point near k = (0.07, 0.42, 0) to the zone-boundary point k = (1, 0, 0). Both edges of the gap belong to the majority spin. The least direct gap within one spin lies at Γ. Here k is in the reciprocal axes of the conventional cell.", "Spin–orbit coupling changes the gap by at most a third, and on average narrows the direct gaps by under a third of the least one, so the bands are taken not to be inverted by it."]}, "run_times": {"relaxation_and_ground_state": ["The learned potential PET-OMat, first guess at the structure, which DFT may not use (12 atoms): 14 s on 4 vCPUs (AMD EPYC).", "r²SCAN+U single point, 6 runs (12 atoms, spin-polarised): from 35 s (36 k-points, light settings) to 9.1 min (60 k-points) on 4 vCPUs (Intel Xeon), summing to 33 min.", "r²SCAN+U single point, 22 runs (spin-polarised): from 50 s (12 atoms, 96 k-points, light settings) to 16 min (12 atoms, 294 k-points) on 16 vCPUs, summing to 88 min.", "r²SCAN+U search for the lowest filling of the orbitals, 3 runs (12 atoms, spin-polarised, light settings): from 64 s (3×3×3 k-mesh) to 7.9 min (16 k-points) on 4 vCPUs (Intel Xeon), summing to 14 min.", "r²SCAN+U relaxation, 4 runs (12 atoms, spin-polarised): from 2.4 min (60 k-points, 9 steps) to 27 min (245 k-points, 13 steps) on 16 vCPUs, summing to 49 min.", "r²SCAN+U relaxation, 3 runs (spin-polarised): from 20 min (12 atoms, 294 k-points, 6 steps) to 24 min (24 atoms, 147 k-points, 6 steps) on 32 vCPUs (Intel Xeon), summing to 63 min.", "r²SCAN+U relaxation, with its SCF unconverged, 3 runs (spin-polarised): from 2.1 min (12 atoms, 150 k-points) to 11 min (12 atoms, 294 k-points) on 16 vCPUs (Intel Xeon), summing to 24 min.", "r²SCAN+U single point, with its SCF unconverged (12 atoms, 288 k-points, spin-polarised): 5.9 min on 16 vCPUs (Intel Xeon).", "r²SCAN+U single point with band energies, 3 runs (12 atoms, spin-polarised): from 97 s (96 k-points, bands at 19 k-points) to 5.2 min (294 k-points, bands at 406 k-points) on 16 vCPUs (Intel Xeon), summing to 12 min.", "r²SCAN+U+SOC single point with band energies, 2 runs (12 atoms, 96 k-points): 7.0 min (bands at 19 k-points) and 12 min (with a search for the band edges over many further k-points) on 16 vCPUs (Intel Xeon).", "Together these used 90 vCPU-hours."]}}